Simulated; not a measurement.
{"formula": "PdF3", "space_group": "Pnma", "property": "electric field gradients and quadrupole couplings", "method": {"name": "r²SCAN", "program": "dft", "known_error": "In our tests on 74 crystals, none a known magnet or with a U, 83 quadrupole couplings lay typically 10% from the measured ones, but small ones can be far off, and in four salts with nearly degenerate d orbitals Fe's Mössbauer splittings were mostly 1.6 to 3 times too large."}, "notes": ["The gradients are for atoms at rest. Vzz is the tensor's principal value of largest size. A site's number counts its element's sites in the structure's order.", "The gradients are those of the magnetic state, whose order, uneven filling of the orbitals or slight distortion can give a site a gradient or an asymmetry that the structure's symmetry forbids. Where it makes a site's atoms differ, the largest is given.", "The remaining notes are on the crystal's structure and ground state.", "Without a U, r²SCAN can turn an insulating oxide or halide with moments into a metal.", "r²SCAN can give a metal moments that are too large, or that the real one lacks, and can choose the wrong order."], "caution": "The crystal's structure or ground state is in some doubt; see the notes after the results.", "structure": {"cell": {"a": 5.515, "b": 7.572, "c": 5.12}, "sites": [["Pd", "4a", 0, 0, 0], ["F", "4c", 0.0359, 0.25, 0.1318], ["F", "8d", 0.1868, 0.0642, 0.6763]], "relaxed_in": "r²SCAN", "starting_structure": "a calculated one from the Alexandria database"}, "values": {"sites": {"Pd": {"Vzz_1e21_V_per_m2": null}, "F1": {"Vzz_1e21_V_per_m2": 21.7, "asymmetry": 0.39, "Vzz_axis": "along b"}, "F2": {"Vzz_1e21_V_per_m2": 21.9, "asymmetry": 0.39, "Vzz_axis": "at 20° to its shortest bond (to Pd)"}}}, "ground_state": {"method": "r²SCAN", "program": "dft", "energy_above_hull_meV_per_atom": 27, "magnetic_order": "ferromagnetic"}, "notes_on_the_results": {"notes": ["In 10²¹ V/m², Vzz comes out as −1.77 (asymmetry 0.46) at Pd. That isn't given as a value, since it's what is left of large parts that cancel, on which our codes have disagreed.", "By Löwdin's projections, F1's p orbital along the axis of Vzz holds 1.65 electrons, and the two across it 1.95 each on average; F2's p orbital along the axis of Vzz holds 1.65 electrons, and the two across it 1.95 each on average. These counts move charge from anions to cations, so they compare only between sites with like neighbours, and to about 0.03 electron. In our tests such counts followed large changes of a gradient, but not always those of about 10%.", "The remaining notes are on the crystal's structure and ground state.", "The crystal lies 27 meV per atom above another structure of this formula, one from our own calculations in space group R-3.", "Another structure of this formula, one from the Materials Project in space group R-3c, lies 8 meV per atom below the crystal."]}, "run_times": {"this_property": ["r²SCAN single point with electric field gradients, 2 runs (16 atoms, spin-polarised): 26 s (420 k-points) and 40 s (864 k-points) on 16 vCPUs (AMD EPYC).", "r²SCAN single point (16 atoms, 400 k-points, spin-polarised): 35 s on 16 vCPUs (Intel Xeon).", "Together these used 27 vCPU-minutes."]}}